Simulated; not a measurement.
{"formula": "CH3OSCl", "space_group": "P2_1/c", "property": "effective masses", "method": {"name": "r²SCAN+rVV10 without spin–orbit coupling or phonons, as the bare bands' conductivity masses, averaged over each edge's carriers at 300 K", "program": "The DFT code and BoltzTraP2 26.3.1", "known_error": "We have no test on crystals of molecules, whose masses depend strongly on the functional, and whose real carriers often hop as small polarons."}, "notes": ["A carrier's mass is the harmonic mean over directions.", "The distance to the next band is the least at one k-point, among the states within 0.1 eV of the edge.", "Coordinates of k are in the reciprocal axes of the conventional cell.", "The remaining notes are on the crystal's structure and ground state.", "In a crystal of molecules, the gap in r²SCAN+rVV10 was typically 35 to 45% narrower than by G₀W₀ in our tests."], "values": {"electron_mass_mₑ": 0.76, "electron_masses_by_direction_mₑ": {"at 3° from a": 0.3, "along b": 3.1, "at 3° from the normal to the ab plane": 3.6}, "electron_density_of_states_mass_mₑ": 1.4, "effective_density_of_conduction_states_at_300_K_per_cm3": 4.3e+19, "conduction_bottom_at": "zone-boundary point k = (0.5, 0, −1)", "distance_to_the_next_conduction_band_eV": 0.07, "hole_mass_mₑ": 1.8, "hole_masses_by_direction_mₑ": {"at 9° from a": 0.97, "along b": 3.0, "at 9° from the normal to the ab plane": 3.5}, "hole_density_of_states_mass_mₑ": 2.1, "effective_density_of_valence_states_at_300_K_per_cm3": 7.5e+19, "valence_top_at": "zone-boundary point k = (0.5, 0, −1)", "distance_to_the_next_valence_band_eV": 0.07}, "structure": {"cell": {"a": 5.188, "b": 8.077, "c": 10.171, "beta": 121.02}, "sites": [["C", "4e", 0.1266, 0.1502, 0.4001], ["H", "4e", 0.0006, 0.7359, 0.0722], ["H", "4e", 0.1772, 0.0356, 0.4649], ["H", "4e", 0.3338, 0.2069, 0.4186], ["O", "4e", 0.1634, 0.7368, 0.8789], ["S", "4e", 0.0857, 0.6025, 0.2997], ["Cl", "4e", 0.4789, 0.5139, 0.3004]], "relaxed_in": "r²SCAN+rVV10", "starting_structure": "a calculated one from the Materials Project"}, "ground_state": {"method": "r²SCAN+rVV10", "program": "dft", "energy_above_hull_meV_per_atom": 264, "magnetic_order": "none"}, "run_times": {"this_property": ["r²SCAN+rVV10 single point with band energies, 6 runs (28 atoms, 24 k-points): from 6 s (bands at 48 k-points) to 28 s (bands at 320 k-points) on 16 vCPUs, summing to 98 s.", "BoltzTraP2, band interpolation and Boltzmann transport (28 atoms, 8 bands, 759 irreducible k-points): 19 s on 4 vCPUs (Intel Xeon).", "Together these used 27 vCPU-minutes."]}}